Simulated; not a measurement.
{"fragment": "SiI3", "formula": "SiI3", "face": "C54-TiSi₂(111)", "about": "Part of a network of reactions for the thermal atomic layer deposition of TiSi2 on itself. The slab was cut from the crystal at rev-vdW-DF2's lattice (a = 4.805, b = 8.267, c = 8.541 Å), and is 6.9 Å thick, with its lowest 42% of atoms held and Si outermost. In rev-vdW-DF2 it had the lowest surface energy of 26 endings of 9 low-index faces that aren't polar, each in its smallest cell, at chemical potentials midway between those of the film's equilibria with its two neighbouring solids. In rev-vdW-DF2's tests of this slab with Cl, CO and an adatom, a finer k-mesh than the energies' moved an energy of adsorption by up to 0.01 eV (1.1%), a wider cell (where the site was the same) by 0.006 eV (0.5%), and more held layers by 0.04 eV (3.5%), where the percentages are of those energies' mean size. The film is taken to be this form of the crystal, though it may grow in another, or be amorphous.", "method": "Plane-wave PAW DFT. rev-vdW-DF2 made the structures and vibrations, from starts that learned potentials proposed, and r²SCAN+rVV10, optB88-vdW and RPBE are single points on those structures. optB88-vdW is close kin to rev-vdW-DF2, so their agreement shows little, and RPBE has no dispersion, so it binds large fragments too weakly. A star marks what is adsorbed. Each fragment is alone in its cell on a clean face, where a film that grows is crowded and rough. Energies are electronic, with no zero-point energy unless they say so. The slab is Ti24Si48, with its lowest 30 atoms held, in a cell of 1.36 nm² by 22.5 Å, with a dipole correction. Its k-mesh is 2×2 shifted for structures and 3×3 for energies, which are extrapolated from a Gaussian smearing of 0.2 eV. Each energy had a search for lower electronic states. rev-vdW-DF2's also tested for a magnet, and the other methods have spin only where it found one. Free molecules and solids were relaxed in rev-vdW-DF2 too, in cells and meshes of their own, and each method has one cutoff for them and the slab. Atoms count as bonded within 1.22 times the sum of their covalent radii plus 0.1 Å, and hollows of different stacking aren't told apart. Wavenumbers are with the slab held still, so by the reduced mass the stretch of a bond to one of its atoms is too low, by up to about half where that atom is much the lighter.", "search": "The learned potential PET-MAD relaxed 112 starts, which were made by docking it at random sites. It then tried 64 changes to the lowest. Another learned potential relaxed 144 more starts. DFT relaxed 5 of the proposed structures.", "known_errors": ["Against 9 binding energies of H, O and small molecules on Ru, Rh and Ir, derived from measurements, the mean absolute error was 0.33 eV (29% of the mean size) in rev-vdW-DF2, 0.49 (43%) in r²SCAN+rVV10, 0.33 (29%) in optB88-vdW and 0.29 (25%) in RPBE. In rev-vdW-DF2, all of them were too strong. RPBE's error is mostly that of NH₃ and two alkanes, which it binds too weakly or not at all. In rev-vdW-DF2, 7 differences between them of over 0.2 eV (0.61 on average) were 25% off, and 100% had the right sign. So rev-vdW-DF2 missed our pass mark (0.2 eV and 25%, with differences under 50% off and 85% right in sign). Trends between faces are barely tested. No measured case had a halogen, a precursor or a large ligand, or was on Mo or a compound.", "A random 75 early fragments were searched again, about three times as hard and from another seed. In rev-vdW-DF2 that found a state over 0.1 eV lower (3% of a mean formation energy) in 6 of them, by at most 0.8 eV. The larger ones among them had had about 50 to 65 starts on PET-MAD, where later ones have 112."], "first_starts_that_became_something_else_on_PET-MAD": {"SiI2* + I*": 38, "SiI* + 2 I*": 7, "3 I* + Si*": 2}, "formation_energy_eV": {"reaction": "3 HI(g) + SiH4(g) → SiI3* + 3.5 H2(g)", "rev-vdW-DF2": -3.43, "r²SCAN+rVV10": -3.38, "optB88-vdW": -3.49, "RPBE": -2.04, "range": "1.45 eV, 47% of their mean size (0.11 eV without RPBE)", "signs": "agree"}, "in_rev-vdW-DF2": {"bonded": "I to 1 Si; Si to 1 Si and 1 Ti", "bonds_to_the_slab_Å": {"I1–Si(s)": [3.06], "Si2–Ti(s)": [2.57], "Si2–Si(s)": [2.8]}, "own_bonds_Å": {"I1–Si2": 2.63, "Si2–I3": 2.55, "Si2–I4": 2.55}, "bader_charge_e": -0.48, "bader_charges_e": {"I1": -0.38, "Si2": 0.74, "I3": -0.42, "I4": -0.43}, "work_function_eV": {"clean": 4.68, "with_it": 5.14}, "d_band_centre_of_the_bonded_atoms_when_clean_eV": 1.13, "largest_move_of_a_slab_atom_Å": 0.11, "wavenumbers_cm-1": "13 17 25 49 54 60 73 81 108 255 290 314", "poses_and_their_eV_above_it_on_the_structures_mesh": [["I to 1 Si; Si to 1 Si and 1 Ti", 0.0], ["Si to 1 Si and 1 Ti; I to 1 Si", 0.0], ["I to 1 Ti; Si to 1 Si", 0.35]], "structure_Å": "I1 0.00 0.00 2.75; Si2 -2.01 -1.24 1.58; I3 -1.88 -3.50 2.75; I4 -3.92 -0.10 2.83; Si(s) -0.88 1.12 0.04; Ti(s) -2.17 -0.97 -0.96; Si(s) -3.79 -2.70 0.00"}, "run_times": ["a search for a fragment's poses with the learned potential PET-MAD (76 atoms): 425 s on 16 vCPUs (AMD EPYC).", "relaxations with a learned potential, and not DFT (76 atoms): 21 s on one shared H100.", "rev-vdW-DF2 relaxation of a slab, 6 runs (72 to 76 atoms): 25 to 172 s each on 16 vCPUs (AMD EPYC).", "rev-vdW-DF2 single point on a slab, with a search for lower electronic states, 3 runs (72 to 76 atoms): 15 to 241 s each on 16 vCPUs (AMD EPYC).", "r²SCAN+rVV10 single point on a slab, with a search for lower electronic states, 2 runs (72 to 76 atoms): 68 to 96 s each on 16 vCPUs (AMD EPYC).", "optB88-vdW single point on a slab, with a search for lower electronic states, 2 runs (72 to 76 atoms): 23 to 49 s each on 16 vCPUs (AMD EPYC).", "RPBE single point on a slab, with a search for lower electronic states, 2 runs (72 to 76 atoms): 31 to 47 s each on 16 vCPUs (AMD EPYC).", "rev-vdW-DF2 force constants of an adsorbate by finite differences in the DFT code (76 atoms): 301 s on 16 vCPUs (AMD EPYC)."]}